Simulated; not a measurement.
{"material": "amorphous Ta₆₉Si₃₁ oxide", "family": "optical oxide films and glasses", "design": {"base": "Ta", "second": "Si", "second_percent": 31, "third": null, "third_percent": 0, "fourth": null, "fourth_percent": 0}, "nominal_atomic_percent": {"O": 70.1, "Si": 9.27, "Ta": 20.63}, "method": "One cell of this glass, which learned potentials quenched from the melt and DFT then relaxed. One cell's values scatter about the glass's. Springs kept the hot anions from pairing. So fast a quench leaves more disorder than a real glass has, and the composition may really crystallise or unmix. VASP then calculated the cells in r²SCAN+rVV10 at one k-point, without spin. A cell counts as relaxed if no force is over 0.15 eV/Å. A learned potential proposes how the ions follow a strain or a field, and directions in which it slides are pinned. That can leave one cell's modulus a fifth too high. The moduli are Voigt's averages, an upper bound. Neighbours are counted within 1.32 times the cation's usual distance to its three nearest anions, and their means are over the cations. The mean bond length averages each kind of bond's median. The formation energy is from the elements' crystals and molecules, whose runs had their own cutoff and k-meshes, with no correction. The electrons' responses are plain r²SCAN's. The spectrum is of independent electrons on a finer mesh, with the empty bands raised by HSE06's shift. Tauc's line is fitted where α is 30,000 to 200,000 per cm, and no gap is given where it ends well below the cells' lowest transitions. The index is at 633 nm, from ε∞ in a finite field, with that spectrum's dispersion.", "check_against_measurements": {"summary": "Against measurements on dense films and bulk glasses of oxides and oxynitrides, this method's mean error, and its root-mean-square error in a change, were: density 1% low and 5% (45 cases); Young's modulus 18% low and 21% (29 cases); index 1% high and 3% (34 cases); dielectric constant κ 3% low and 37% (76 cases); Tauc gap 13% low and 23% (31 cases, and 1 with no value). Over amorphous materials of all sorts, they were 1% high and 2% for 50 bond lengths, and 1% high and 13% for 53 coordination numbers. No formation energy or thermal conductivity was compared.", "properties": {"density": {"bar": "met", "least_change_taken_as_resolved": "12%"}, "Young's modulus": {"bar": "missed, with an error in a change of 21% (23% among films), against a bar of 11% and 64% for predicting no change", "least_change_taken_as_resolved": "26%"}, "refractive index": {"bar": "missed, with an error in a change of 4.1% among films, against a bar of 3.5% and 19% for predicting no change", "least_change_taken_as_resolved": "7%"}, "dielectric constant κ": {"bar": "missed, with an error in a change of 37% (45% among films), against a bar of 15% and 90% for predicting no change", "least_change_taken_as_resolved": "57%"}, "Tauc gap": {"bar": "missed, with an error in a change of 23%, against a bar of 9% and 39% for predicting no change", "least_change_taken_as_resolved": "26%"}, "mean bond length": {"bar": "missed, with an error in a change of 2.7% among films, against a bar of 2% and 22% for predicting no change", "least_change_taken_as_resolved": "4%"}, "mean coordination number": {"bar": "missed, with an error in a change of 13% (15% among films), against a bar of 10% and 69% for predicting no change", "least_change_taken_as_resolved": "17%"}}}, "atoms_in_the_cell": {"O": 68, "Si": 9, "Ta": 20}, "density_g_per_cm3": 5.915, "youngs_modulus_gpa": 89.697, "mean_coordination": 5.069, "mean_bond_length_angstrom": 1.858, "formation_energy_ev_per_atom": -3.009, "static_dielectric_constant": 13.963, "refractive_index": 1.925, "tauc_gap_ev": 4.874, "bulk_modulus_gpa": 63.358, "shear_modulus_gpa": 35.48, "electronic_dielectric_constant": 3.572, "hse06_gap_between_levels_at_gamma_ev": 4.91, "failures": [], "structure_from_the_learned_potential": {"cubic_cell_side_angstrom": 11.225, "positions_angstrom": {"O": [[2.059, 7.524, 8.268], [7.388, 8.183, 6.749], [0.712, 3.237, 0.087], [8.923, 1.045, 7.783], [7.239, 4.216, 11.208], [2.675, 3.503, 1.791], [8.064, 0.57, 2.994], [4.245, 0.229, 9.899], [3.048, 2.105, 7.63], [7.508, 9.244, 1.886], [5.898, 0.585, 1.863], [9.076, 2.916, 3.77], [4.84, 5.144, 2.398], [2.075, 0.992, 5.488], [10.921, 10.926, 9.363], [1.016, 9.834, 7.119], [3.595, 3.115, 5.209], [10.644, 4.854, 4.534], [5.652, 9.967, 3.836], [2.853, 6.106, 1.13], [4.431, 8.51, 0.044], [6.47, 10.571, 10.776], [5.816, 2.683, 3.705], [5.824, 1.43, 8.031], [0.222, 5.492, 9.969], [4.005, 7.852, 2.772], [6.328, 8.747, 9.009], [1.605, 10.866, 3.32], [7.515, 3.647, 8.556], [8.416, 8.835, 4.331], [5.166, 5.931, 10.741], [0.223, 8.3, 10.079], [9.504, 7.457, 2.121], [0.257, 7.046, 3.946], [8.439, 5.772, 3.693], [7.729, 6.403, 9.452], [2.55, 5.134, 3.804], [10.67, 1.089, 2.584], [8.886, 8.847, 10.317], [0.471, 5.967, 6.935], [0.316, 10.186, 1.122], [4.627, 7.914, 6.223], [3.033, 2.427, 10.545], [9.176, 11.057, 0.377], [0.386, 3.324, 8.684], [9.587, 3.583, 10.341], [9.001, 9.739, 7.697], [7.024, 0.081, 5.475], [0.646, 5.213, 2.003], [5.349, 5.203, 5.223], [5.057, 3.574, 9.4], [1.281, 3.495, 6.184], [6.265, 7.428, 4.345], [7.849, 5.593, 6.147], [5.715, 5.88, 7.937], [9.858, 3.645, 6.668], [6.5, 6.954, 1.695], [9.828, 7.312, 8.141], [0.122, 1.423, 7.05], [4.088, 0.706, 3.926], [3.192, 9.807, 5.149], [8.626, 2.318, 1.254], [1.742, 1.126, 1.226], [2.271, 7.359, 5.642], [3.813, 9.494, 8.296], [9.893, 10.712, 5.616], [9.419, 4.785, 1.433], [7.481, 2.957, 5.803]], "Si": [[2.225, 5.039, 2.154], [2.725, 11.217, 4.418], [11.136, 3.899, 10.101], [8.693, 3.74, 0.462], [0.725, 0.209, 2.08], [9.177, 1.737, 2.689], [0.026, 3.035, 7.157], [2.082, 2.556, 0.592], [2.521, 2.402, 6.12]], "Ta": [[1.127, 5.959, 5.155], [6.216, 6.605, 6.336], [4.971, 9.666, 9.904], [10.603, 10.975, 7.403], [8.207, 9.875, 5.83], [6.402, 4.946, 9.631], [4.646, 8.544, 4.331], [8.139, 8.096, 8.779], [7.757, 7.579, 2.938], [4.205, 1.942, 9.098], [7.481, 2.156, 7.494], [7.462, 10.86, 1.091], [10.502, 9.827, 10.777], [4.657, 6.777, 1.106], [6.001, 0.749, 3.706], [8.811, 4.263, 5.164], [0.298, 6.891, 8.734], [10.265, 5.852, 2.78], [4.614, 4.149, 3.95], [2.645, 8.777, 7.016]]}}, "structure_relaxed_by_dft": {"cubic_cell_side_angstrom": 11.166, "positions_angstrom": {"O": [[1.985, 7.46, 8.269], [7.233, 8.189, 6.656], [0.679, 3.246, 0.131], [8.918, 1.103, 7.776], [7.2, 4.144, 11.157], [2.743, 3.612, 1.732], [8.056, 0.458, 3.123], [4.15, 0.266, 9.882], [3.045, 2.147, 7.525], [7.374, 9.197, 1.942], [5.88, 0.504, 1.998], [9.028, 2.826, 3.799], [4.808, 5.251, 2.393], [2.065, 0.961, 5.416], [10.801, 10.784, 9.248], [0.934, 9.758, 7.015], [3.546, 3.041, 5.041], [10.636, 4.708, 4.424], [6.105, 9.936, 4.418], [2.879, 6.277, 1.164], [4.372, 8.526, 11.16], [6.42, 10.572, 10.726], [5.808, 2.714, 3.617], [5.777, 1.405, 8.029], [11.13, 5.403, 9.903], [4.252, 8.13, 2.701], [6.279, 8.745, 8.946], [1.661, 10.734, 3.28], [7.418, 3.576, 8.445], [8.465, 8.701, 4.319], [5.196, 5.946, 10.668], [0.177, 8.157, 10.127], [9.473, 7.351, 2.003], [0.162, 6.97, 3.984], [8.414, 5.696, 3.657], [7.747, 6.355, 9.308], [2.538, 5.166, 3.78], [10.649, 1.038, 2.596], [8.796, 8.837, 10.203], [0.4, 5.842, 6.94], [0.434, 10.182, 1.033], [4.555, 7.757, 6.126], [2.959, 2.467, 10.458], [9.168, 10.925, 0.484], [0.385, 3.246, 8.648], [9.492, 3.306, 10.313], [8.757, 9.785, 7.553], [7.091, 0.512, 5.675], [0.7, 5.283, 1.907], [5.307, 5.122, 5.214], [5.021, 3.57, 9.387], [1.263, 3.485, 6.119], [6.265, 7.314, 4.287], [7.88, 5.645, 6.129], [5.65, 5.817, 7.902], [9.784, 3.608, 6.63], [6.548, 6.881, 1.633], [9.824, 7.478, 7.987], [0.123, 1.395, 6.95], [4.184, 0.538, 3.979], [3.201, 9.703, 5.161], [8.46, 2.151, 1.319], [1.814, 1.219, 1.343], [2.168, 7.281, 5.659], [3.76, 9.465, 8.194], [9.716, 10.7, 5.523], [9.409, 4.568, 1.452], [7.34, 3.107, 5.74]], "Si": [[2.277, 5.139, 2.121], [2.743, 11.091, 4.404], [11.0, 3.791, 10.055], [8.608, 3.561, 0.486], [0.79, 0.206, 2.067], [9.145, 1.631, 2.745], [0.017, 3.002, 7.114], [2.08, 2.614, 0.607], [2.498, 2.386, 6.025]], "Ta": [[1.064, 5.86, 5.156], [6.19, 6.515, 6.293], [4.906, 9.674, 9.805], [10.441, 10.929, 7.295], [7.99, 9.877, 5.692], [6.422, 4.898, 9.547], [4.792, 8.584, 4.382], [8.069, 8.091, 8.66], [7.775, 7.522, 2.908], [4.152, 1.968, 9.037], [7.408, 2.07, 7.334], [7.401, 10.806, 1.111], [10.455, 9.742, 10.722], [4.707, 6.862, 1.049], [6.069, 0.837, 3.828], [8.761, 4.249, 5.123], [0.227, 6.823, 8.701], [10.239, 5.759, 2.709], [4.57, 4.165, 3.867], [2.534, 8.706, 6.971]]}}, "run_times": ["melt and quench on the learned potential PET-MAD-S 1.6 (with VASP's single points, to correct its pressure), 6 runs (97 atoms): 3,244 to 5,644 s each on 4 vCPUs (Intel Xeon).", "r²SCAN+rVV10 relaxation in VASP, 6 runs (97 atoms): 358 to 1,249 s each on 16 vCPUs (AMD EPYC, Intel Xeon).", "r²SCAN response to a field in VASP, 4 runs (97 atoms): 1,051 to 2,048 s each on 16 vCPUs (AMD EPYC, Intel Xeon).", "r²SCAN+rVV10 force constants in VASP, 4 runs (97 atoms): 510 to 907 s each on 16 vCPUs (AMD EPYC, Intel Xeon).", "r²SCAN+rVV10 elastic constants in VASP, 6 runs (97 atoms): 760 to 1,517 s each on 16 vCPUs (AMD EPYC, Intel Xeon).", "HSE06 levels in VASP, 4 runs (97 atoms): 183 to 282 s each on 16 vCPUs (AMD EPYC, Intel Xeon).", "r²SCAN optical spectrum in VASP, 4 runs (97 atoms): 427 to 927 s each on 16 vCPUs (AMD EPYC, Intel Xeon).", "r²SCAN response to a field in VASP (again, by damped steps, as the Born charges had missed their sum rule), 2 runs (97 atoms): 2,584 to 3,158 s each on 16 vCPUs (AMD EPYC)."]}